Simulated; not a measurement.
{"formula": "TiV2Se4", "space_group": "C2/m", "property": "phonon spectrum", "method": {"name": "harmonic phonons by finite displacements in r²SCAN", "program": "The DFT code for the forces and phonopy 4.13 for the interpolation, with our own scripts for the force constants and sums", "known_error": "In our tests on crystals that r²SCAN makes magnetic metals, the highest optical frequency at Γ, without any longitudinal shift, was typically 4% from the measured one and at worst 19% (12 crystals), but it gave a stable ferromagnet (hcp Co) a large imaginary mode in two programs."}, "notes": ["The force constants are from frozen waves at 6 distinct wavevectors, on a superlattice that is at least 7 Å across.", "The electrons are smeared by 0.15 eV, which weakens any anomaly that comes from the Fermi surface.", "On a superlattice under 10 Å across the displacements may be off by 5% or more, since it has few of the long waves on which they rest.", "The sums over the modes are given whether or not the crystal survives to each temperature, and leave out anharmonicity, thermal expansion, the electrons' part and the spins' part.", "The k-points can move a metal's low modes far: in our tests a denser mesh raised one by half in one metal, and made a large imaginary one real in another.", "An instability that the Fermi surface causes between the calculated wavevectors could be missed, as could a weak one to a uniform strain.", "The Debye temperature is that of a Debye spectrum with the same mean frequency, and can lie far from the usual one, which rests on the sound waves.", "The dispersion's lines are in the reciprocal axes of the conventional cell, and run from Γ up to the wave that doubles the primitive cell. A point with * is interpolated, which is least sure for the lowest branches, and can make a real mode imaginary. On a superlattice under 10 Å across, a low mode with * can be off by half or more, as one was in our test of HfVGe.", "Wavevectors q are in the reciprocal axes of the conventional cell.", "The remaining notes are on the crystal's structure and ground state.", "r²SCAN can choose the wrong magnetic order, or give one to a crystal that really has none."], "caution": "Some of these results are doubtful; see the notes after them.", "values": {"has_imaginary_modes": false, "highest_frequency_cm-1": 269, "optical_frequencies_at_gamma_cm-1": [97, 101, 121, 130, 138, 147, 162, 169, 189, 190, 210, 218, 221, 228, 232, 237, 256, 263], "frequencies_at_zone_boundary_cm-1": {"q = (1, 0, 1/2)": [47, 55, 90, 92, 99, 118, 123, 127, 147, 159, 173, 187, 194, 202, 220, 228, 231, 231, 233, 254, 269], "q = (0, 0, 1/2)": [68, 69, 82, 85, 101, 117, 122, 133, 154, 162, 166, 182, 191, 200, 220, 235, 238, 239, 246, 256, 269], "q = (1, 0, 0)": [75, 80, 88, 96, 109, 110, 115, 138, 141, 155, 156, 187, 192, 195, 218, 233, 239, 242, 256, 260, 262], "q = (1/2, 1/2, 0)": [91, 103, 104, 118, 125, 130, 142, 142, 155, 166, 169, 187, 192, 208, 213, 223, 236, 237, 250, 254, 259], "q = (1/2, 1/2, 1/2)": [94, 96, 101, 107, 119, 135, 140, 146, 160, 160, 164, 192, 194, 211, 216, 224, 228, 239, 255, 256, 266]}, "dispersion_cm-1": {"(ζ, 0, 0)": {"ζ = 0": [0, 0, 0, 97, 101, 121, 130, 138, 147, 161, 169, 189, 190, 210, 218, 221, 228, 232, 237, 256, 263], "ζ = 1/4*": [23, 24, 35, 99, 100, 121, 130, 137, 148, 160, 165, 188, 189, 213, 219, 220, 229, 235, 238, 257, 264], "ζ = 1/2*": [46, 47, 67, 96, 103, 121, 125, 134, 152, 157, 159, 185, 189, 210, 218, 228, 231, 240, 242, 257, 266], "ζ = 3/4*": [65, 67, 92, 93, 104, 114, 117, 136, 146, 156, 158, 186, 188, 202, 218, 232, 236, 242, 251, 258, 265], "ζ = 1": [75, 80, 88, 96, 109, 110, 115, 138, 141, 155, 156, 187, 192, 195, 218, 233, 239, 242, 256, 260, 262]}, "(0, ζ, 0)": {"ζ = 0": [0, 0, 0, 97, 101, 121, 130, 138, 147, 161, 169, 189, 190, 210, 218, 221, 228, 232, 237, 256, 263], "ζ = 1/4*": [54, 78, 94, 105, 126, 133, 138, 144, 144, 158, 159, 164, 203, 208, 215, 221, 232, 237, 250, 251, 258], "ζ = 1/2*": [90, 101, 108, 115, 124, 130, 141, 148, 150, 168, 172, 183, 194, 208, 211, 224, 233, 240, 249, 255, 258], "ζ = 3/4*": [84, 86, 90, 112, 115, 132, 133, 139, 151, 153, 172, 195, 198, 203, 210, 228, 241, 242, 247, 253, 257], "ζ = 1": [75, 80, 88, 96, 109, 110, 115, 138, 141, 155, 156, 187, 192, 195, 218, 233, 239, 242, 256, 260, 262]}, "(0, 0, ζ)": {"ζ = 0": [0, 0, 0, 97, 101, 121, 130, 138, 147, 161, 169, 189, 190, 210, 218, 221, 228, 232, 237, 256, 263], "ζ = 1/8*": [20, 22, 38, 99, 99, 122, 123, 137, 151, 161, 169, 188, 188, 213, 216, 222, 229, 235, 238, 258, 263], "ζ = 1/4*": [40, 43, 72, 94, 101, 110, 124, 136, 155, 161, 169, 186, 188, 208, 218, 229, 231, 238, 239, 259, 264], "ζ = 3/8*": [57, 60, 89, 91, 101, 105, 123, 136, 155, 162, 167, 183, 190, 202, 220, 234, 236, 239, 243, 258, 267], "ζ = 1/2": [68, 69, 82, 85, 101, 117, 122, 133, 154, 162, 166, 182, 191, 200, 220, 235, 238, 239, 246, 256, 269]}}, "density_of_states": {"bin_width_cm-1": 20, "percent_of_modes": [0, 0, 1, 3, 9, 11, 10, 12, 8, 7, 10, 13, 12, 4]}, "mean_frequency_cm-1": 172, "mean_frequency_by_element_cm-1": {"Ti": 191, "V": 195, "Se": 155}, "debye_temperature_of_the_mean_frequency_K": 329, "widest_gap_cm-1": 0, "zero_point_energy_meV_per_atom": 31.9, "vibrational_free_energy_meV_per_atom": {"50 K": 32, "100 K": 28, "200 K": 11, "298 K": -18, "600 K": -148, "1000 K": -379}, "vibrational_entropy_J_per_K_mol_atoms": {"50 K": 2.6, "100 K": 10.0, "200 K": 23.2, "298 K": 32.2, "600 K": 49.1, "1000 K": 61.7}, "isochoric_heat_capacity_J_per_K_mol_atoms": {"50 K": 6.2, "100 K": 15.4, "200 K": 21.8, "298 K": 23.4, "600 K": 24.6, "1000 K": 24.8}, "isochoric_specific_heat_at_298_K_J_per_g_K": 0.352, "mean_on_site_force_constant_N_per_m": {"Ti": 112, "V": 125, "Se": 125}, "rms_displacement_along_one_axis_at_298_K_Å": {"Ti": 0.084, "V": 0.085, "Se": 0.081}, "rms_displacement_along_one_axis_at_0_K_Å": {"Ti": 0.046, "V": 0.045, "Se": 0.04}, "rms_displacement_by_axis_at_298_K_Å": {"Ti": {"a": 0.084, "b": 0.089, "c": 0.081}, "V": {"a": 0.086, "b": 0.081, "c": 0.091}, "Se": {"a": 0.083, "b": 0.08, "c": 0.08}}}, "structure": {"cell": {"a": 13.368, "b": 3.697, "c": 6.417, "beta": 118.92}, "sites": [["Ti", "2a", 0, 0, 0], ["V", "4i", 0.2549, 0, 0.2817], ["Se", "4i", 0.117, 0, 0.4508], ["Se", "4i", 0.3694, 0, 0.0324]], "relaxed_in": "r²SCAN", "starting_structure": "a calculated one from the Alexandria database"}, "ground_state": {"method": "r²SCAN", "program": "dft", "energy_above_hull_meV_per_atom": 28, "magnetic_order": "antiferromagnetic"}, "notes_on_the_results": {"notes": ["The zone's boundary is listed only where a wave doubles the cell. The softest mode there has 68% of its kinetic energy on Se and 23% on V.", "The spectrum has no gap wider than 6 cm⁻¹.", "It's calculated as a metal, without LO–TO splitting, so if the real crystal has a gap, the top of each band of modes may be too low.", "The forces are those of its calculated antiferromagnetic order at 0 K.", "The remaining notes are on the crystal's structure and ground state.", "Against the structure on which the magnetic orders were first compared, the lowest one's relaxation strains the crystal by up to 3.5% and shifts atoms by up to 0.12 Å.", "Calculated moments can open a gap as narrow as this crystal's in one that is really a metal, as r²SCAN's do in TaSe₂, though a real gap may also be wider."]}, "run_times": {"this_property": ["r²SCAN single point, 65 runs (spin-polarised): from 22 s (7 atoms, 768 k-points) to 2.6 min (14 atoms, 384 k-points) on 16 vCPUs (AMD EPYC), summing to 1.7 h.", "phonopy, phonon spectrum and thermal properties from given force constants (7 atoms): 2 s on 4 vCPUs (AMD EPYC).", "phonopy, phonon density of states from given force constants (7 atoms): 2 s on 4 vCPUs (AMD EPYC).", "phonopy, phonon dispersion from given force constants (7 atoms): 2 s on 4 vCPUs (AMD EPYC).", "Together these used 28 vCPU-hours."]}}